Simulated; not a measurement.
{"formula": "TiFe14Al", "space_group": "Cmmm", "property": "relaxed structure and formation energy", "method": {"name": "r²SCAN", "program": "dft", "known_error": "On magnetic metals in our tests, it missed measured formation enthalpies by 0.08 eV per atom and volumes by 2% on average. Its competing phases and elements may have used any of our builds. Put on one zero, their energies agreed within 0.13 meV per atom in nine of ten, but about one magnetic run in fifty ended in another state."}, "notes": ["A learned potential took the relaxation's first steps, and DFT finished it. No distortion of lower symmetry was looked for, except any that an order of spins or orbitals brings, so the crystal may be unstable against one.", "The hull is built from a list of measured and predicted phases of these elements, in the same method. Most of those were relaxed by a learned potential and then loosely by DFT, which in a few left the potential's cell as it was.", "In our tests the cohesive energies of 22 transition metals missed by 0.4 eV per atom on average, and a compound carries its elements' errors in proportion.", "The states at the Fermi level are averaged over about 0.1 eV.", "A label such as Fe1 counts that element's sites, in the structure's order.", "The formation energy is relative to ω-Ti (lower in r²SCAN than its usual form), ferromagnetic bcc Fe and fcc Al.", "Our list of phases has no other structure of this formula, so none was compared.", "r²SCAN puts the magnetic metals Cr, Fe and Co too low in energy beside many of their compounds, so one that has been made can seem unstable, most of all where that element is among its competing phases. In our tests, the formation energies of CoSb, Co₂P, Zr₂Co, HfCo₂, FeGe, FeSi and Cr₃Si lay about 0.1 to 0.2 eV per atom above measured ones, but those of Pt's alloys with Cr or Fe (CrPt₃, FePt, FePt₃ and Fe₃Pt) lay about as far below.", "r²SCAN can give a metal moments that are too large, or that the real one lacks, and can choose the wrong order."], "structure": {"cell": {"a": 5.857, "b": 8.102, "c": 8.098}, "sites": [["Ti", "2a", 0, 0, 0], ["Fe", "2c", 0.5, 0, 0.5], ["Fe", "2d", 0, 0, 0.5], ["Fe", "4e", 0.25, 0.25, 0], ["Fe", "4f", 0.25, 0.25, 0.5], ["Fe", "8n", 0, 0.2532, 0.2495], ["Fe", "8o", 0.2483, 0, 0.2574], ["Al", "2b", 0.5, 0, 0]], "relaxed_in": "r²SCAN", "before_relaxation": {"source": "a calculated one from the Alexandria database", "space_group": "Cmmm", "cell": {"a": 5.755, "b": 8.07, "c": 8.098}, "sites": [["Ti", "2a", 0, 0, 0], ["Fe", "2c", 0.5, 0, 0.5], ["Fe", "2d", 0, 0, 0.5], ["Fe", "4e", 0.25, 0.25, 0], ["Fe", "4f", 0.25, 0.25, 0.5], ["Fe", "8n", 0, 0.253, 0.2495], ["Fe", "8o", 0.2494, 0, 0.2568], ["Al", "2b", 0.5, 0, 0]]}}, "values": {"formation_energy_eV_per_atom": -0.077, "energy_above_hull_meV_per_atom": 16, "cohesive_energy_eV_per_atom": 4.68, "band_gap_eV": 0.0, "states_at_fermi_level_per_eV_per_atom": 0.53, "unenhanced_sommerfeld_coefficient_mJ_per_K2_per_mol_of_atoms": 1.25, "density_g_per_cm3": 7.4, "volume_Å3_per_atom": 12.01, "magnetic_order": "ferrimagnetic", "kind_of_order_is_decided_in_this_method": true, "net_moment_μB_per_formula_unit": 33.85, "dimensions_of_bonding": 3, "is_polar": false, "nearest_neighbours_Å": {"Fe–Fe": 2.44, "Fe–Al": 2.5, "Ti–Fe": 2.5}, "neighbours": {"Ti": "12 Fe (4 at 2.50, 4 at 2.54 and 4 at 2.88 Å) and 2 Al at 2.93 Å", "Fe1, Fe2 and Fe4": "14 Fe (8 at 2.44 to 2.50 and 6 at 2.82 to 2.93 Å)", "Fe3": "10 Fe (4 at 2.50, 4 at 2.91 and 2 at 2.93 Å), 2 Ti at 2.50 Å and 2 Al at 2.50 Å", "Fe5": "12 Fe (8 at 2.48 to 2.52 and 4 at 2.85 to 2.93 Å), 1 Al at 2.84 Å and 1 Ti at 2.88 Å", "Fe6": "12 Fe (6 at 2.44 to 2.52 and 6 at 2.82 to 2.95 Å), 1 Ti at 2.54 Å and 1 Al at 2.55 Å", "Al": "12 Fe (4 at 2.50, 4 at 2.55 and 4 at 2.84 Å) and 2 Ti at 2.93 Å"}, "lowest_mixture_of_other_formulas": [{"formula": "Fe", "share_of_atoms": 0.438}, {"formula": "Fe5Al", "space_group": "C2/m", "share_of_atoms": 0.375, "formation_energy_eV_per_atom": -0.138, "structure_is_by_analogy": true}, {"formula": "TiFe2", "space_group": "Fd-3m", "share_of_atoms": 0.188, "formation_energy_eV_per_atom": -0.218, "structure_is_by_analogy": true}], "energy_above_that_mixture_meV_per_atom": 16}, "notes_on_the_results": {"notes": ["The TiFe₂ in the mixture lies 7 meV per atom below a measured form, which is in space group P6_3/mmc (COD 1539904).", "The relaxed crystal is itself among the listed phases, one from Alexandria."]}, "run_times": {"relaxation_and_ground_state": ["The learned potential PET-OMat, first guess at the structure, which DFT may not use (16 atoms): 8 s on 4 vCPUs (Intel Xeon).", "r²SCAN single point, 3 runs (16 atoms, spin-polarised): from 56 s (48 k-points) to 1.7 min (180 k-points, light settings) on 4 vCPUs, summing to 3.9 min.", "r²SCAN single point, 43 runs (16 atoms, 180 k-points, spin-polarised, light settings): 21 s to 19 min each on 16 vCPUs, summing to 4.0 h.", "r²SCAN single point, 2 runs (16 atoms, 180 k-points, spin-polarised, light settings): 2.1 to 5.6 min each on one H100 GPU.", "r²SCAN single point (16 atoms, 180 k-points, spin-polarised, light settings): 4.7 min on 32 vCPUs (AMD EPYC).", "r²SCAN relaxation (16 atoms, 240 k-points, spin-polarised, 6 steps): 4 s on one H100 GPU.", "r²SCAN relaxation (16 atoms, 240 k-points, spin-polarised, 9 steps): 93 s on 16 vCPUs (AMD EPYC).", "r²SCAN single point, 9 runs (16 atoms, 180 k-points, light settings): from 9 s to 4.2 min (spin-polarised) on 4 vCPUs, summing to 8.8 min.", "r²SCAN single point, 33 runs (spin-polarised): from 8 s (16 atoms, 180 k-points, light settings) to 2.8 min (16 atoms, 968 k-points) on 16 vCPUs, summing to 16 min.", "r²SCAN single point (16 atoms, 180 k-points, spin-polarised, light settings): 4 s on one H100 GPU.", "r²SCAN single point, with its SCF unconverged, 2 runs (16 atoms, 180 k-points, spin-polarised, light settings): 4.3 to 9.3 min each on 4 vCPUs (Intel Xeon 6975P-C).", "r²SCAN single point, with its SCF unconverged (16 atoms, 180 k-points, spin-polarised, light settings): 7.7 min on 16 vCPUs (AMD EPYC).", "r²SCAN single point with band energies (16 atoms, 1,152 k-points, bands at 193 k-points, spin-polarised): 56 s on 16 vCPUs (AMD EPYC).", "Together these used 76 vCPU-hours and 7.8 min of an H100."]}}